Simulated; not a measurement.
{"formula": "AgInSe2", "space_group": "I-42d", "property": "core-level shift in X-ray photoemission", "of": {"line": "In 3d", "reference": "indium, in space group 139"}, "method": {"name": "r²SCAN without spin–orbit coupling, with a core electron taken out of one atom in a supercell of 64 atoms, and the valence electrons relaxed (ΔSCF). Our own script subtracts the reference crystal's result", "program": "VASP 6.6.1, with our DFT code and pydefect 0.10.1 for a charged supercell's images", "known_error": "In our tests on 31 lines of mostly covalent crystals with a gap and no oxygen or halogen, it missed the measured shifts by 0.3 eV on average, usually too high, and by about 0.9 in diamond, AlN and ZnS, while in ionic oxides most shifts were about 1 eV too high."}, "notes": ["The hole leaves the supercell charged. The screening part includes a correction of +0.20 eV for its periodic images, with the electrons' permittivity of 8.4 to 8.6 that our DFT code gives in r²SCAN.", "Counted from the valence band's top, as the known error's measurements of such crystals are too, a shift tells as much of that top as of the atom's charge. Counted from the Fermi level, as most spectra are, the line would lie higher by up to that top's real distance from the conduction band. The top is r²SCAN's, whose error differs between kinds of state, so a small shift between two crystals with unlike tops may be the functional's.", "A positive shift is a higher binding energy than the reference's. The initial-state part is from the level's depth in the ground state, and the screening part is positive where the hole is screened less well than in the reference. Satellites, vibrations and surfaces are left out.", "The level's depth is from the crystal's own cell, and the screening part from two runs of the supercell with the same settings, with the hole and without. There the hole's atom is a species of its own, and the others may have softer PAW files.", "The reference was calculated at its measured structure.", "The remaining notes are on the crystal's structure and ground state.", "r²SCAN+rVV10 puts Cu's and Ag's filled d levels too high, so such a compound's gap is typically 0.6 to 1.1 eV too narrow, and can close."], "structure": {"cell": {"a": 6.117, "c": 11.803}, "sites": [["Ag", "4a", 0, 0, 0], ["In", "4b", 0, 0, 0.5], ["Se", "8d", 0.2555, 0.25, 0.125]], "relaxed_in": "r²SCAN+rVV10", "starting_structure": "a measured one from the Crystallography Open Database"}, "values": {"binding_energy_from_the_valence_band_top_eV": 444.36, "binding_energy_shift_eV": 0.46, "initial_state_part_eV": -0.27, "screening_part_eV": 0.73, "counted_from": "the valence band's top", "reference_counted_from": "the Fermi level"}, "ground_state": {"method": "r²SCAN+rVV10", "program": "our DFT code", "energy_above_hull_meV_per_atom": 0, "magnetic_order": "none"}, "run_times": {"this_property": ["Our DFT code, r²SCAN DFPT permittivity and Born charges with their ground state (8 atoms, 147 k-points, 147-point k-mesh for the density and further k-points of its own for the field's response): 39 s on 16 vCPUs (AMD EPYC).", "pydefect, image-charge correction: 3 s on 4 vCPUs (AMD EPYC).", "Its runs, timed or not, include those on its reference."]}}